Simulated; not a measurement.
{"material": "amorphous Nb₁O₁.₅₂N₀.₆₅ on Ge", "family": "amorphous insulators on silicon, germanium and other cubic channels", "design": {"channel": "Ge", "host": "Nb", "guest": null, "share": 0.1, "nitrogen": 0.3}, "what": "one periodic stack of amorphous Nb₁O₁.₅₂N₀.₆₅ and Ge(001), with two interfaces", "formula": "Nb40Ge88N30O71", "method": "A stack is periodic, with two abrupt interfaces on Ge(001), and has no native oxide, interlayer, hydrogen or fixed charge. The insulator has just enough extra anions to take the electrons of the faces' cut bonds. The insulator was melted and quenched between the faces by the learned potential PET-MAD, with every mass set to 25 u, under restraints that keep the channel whole, its back bonds free of anions, the anions apart and the film unpolarised. Then r²SCAN relaxed it for up to about eight steps at one k-point, with the channel's inner planes held, and lined up the two sides by the potentials at their atoms. The insulator's edges are medians over 6 cells of the glass alone, which PET-MAD quenched and r²SCAN relaxed. They are from PBE0 with 1/ε∞ of exact exchange, in one snapshot of PET-MAD's zero-point and 300 K vibrations. The channel's edges are HSE06's at r²SCAN's lattice, with the valence edge raised as spin–orbit coupling raises r²SCAN's. The code is our DFT code, but for the channel's lattice and spin–orbit shift and the glass's ε∞, which are VASP's.", "check_against_measurements": {"summary": "This method failed its check, against internal photoemission from one group on 12 channels and photoemission from seven groups on silicon. Between channels, a change in the insulator's conduction edge over the channel's valence edge was 0.68 eV off (root mean square), where 0.5 was allowed and predicting no change gives 0.70. A change of insulator was 0.69 eV off for electrons, against 0.64, and 0.87 for holes, against 0.92. Without silica, both were about twice as far off as predicting no change. Against internal photoemission, the conduction edges of insulators other than silica lay 0.5 eV too low on silicon, on average, and 0.5 eV too high on germanium. Barriers for holes were 0.7 eV too high on average, and Al₂O₃'s and HfO₂'s on silicon 0.9 to 2.3 eV too high. Nine of the alloy channels weren't compared, SiGe among them. The channel's gap, which the barrier for electrons subtracts, is unchecked, as are the density, the permittivity and the bonds.", "properties": {}}, "caveats": ["The potential feels no long-range field, and it sets where the ions near the interface end up, and so the interface's dipole. Melting eight pairs again in r²SCAN moved their mean barriers by up to 0.7 eV, and the standard errors leave that out.", "A stack has a gap if r²SCAN gives it over 0.3 eV at its one k-point. The others are averaged in, and the mean is unsound if they are the majority.", "By our own rule, a cell is partly crystallised if its cations' strongest Bragg peak is over half a perfect crystal's. Glassy ones have 0.15 to 0.4 of it, and some lie between.", "The hybrid's gaps of these glasses can miss those of real films by about 2 eV either way. Silica's is 9.9 eV against a measured 8.9 (Afanas'ev and Stesmans, 2000)."], "this_stack": {"electron_barrier_ev": 0.82, "hole_barrier_ev": 2.166, "r2scan_gap_at_one_k_point_ev": 0.561}, "mean_of_all_stacks": {"electron_barrier_ev": 0.713, "hole_barrier_ev": 2.273, "percent_with_a_gap": 90.0}, "partly_crystallised": false, "strongest_bragg_peak_of_the_cations": 0.311, "mean_atom_of_the_channel_faces": {"bonds_to_insulator_anions": 2.0, "bonds_to_insulator_cations": 0.125, "bonds_along_the_face": 0.0, "share_with_under_four_bonds": 0.062}, "largest_force_left_ev_angstrom": 0.102, "quench_ps": 14.1, "structure_from_learned_potential": {"lattice_angstrom": [[11.361, 0.0, 0.0], [0.0, 11.361, 0.0], [0.0, 0.0, 35.291]], "sites_fractional": [["Ge", 0.9733, 0.9804, 0.4022], ["Ge", 0.2647, 0.2809, 0.3973], ["Ge", 0.0056, 0.5423, 0.4155], ["Ge", 0.2312, 0.7321, 0.4098], ["Ge", 0.5113, 0.0403, 0.3988], ["Ge", 0.7474, 0.2203, 0.4032], ["Ge", 0.482, 0.4768, 0.3973], ["Ge", 0.756, 0.7711, 0.4007], ["Ge", 0.1049, 0.3915, 0.3654], ["Ge", 0.3717, 0.1394, 0.3572], ["Ge", 0.1272, 0.8726, 0.3662], ["Ge", 0.3696, 0.6305, 0.364], ["Ge", 0.6368, 0.3705, 0.3635], ["Ge", 0.8755, 0.1174, 0.3589], ["Ge", 0.6143, 0.8811, 0.363], ["Ge", 0.8748, 0.6273, 0.3639], ["Ge", 0.0032, 0.2511, 0.3229], ["Ge", 0.2481, 0.9985, 0.3232], ["Ge", 0.0027, 0.7511, 0.3234], ["Ge", 0.2454, 0.4992, 0.3235], ["Ge", 0.5079, 0.256, 0.3205], ["Ge", 0.7448, 0.9965, 0.3212], ["Ge", 0.4968, 0.7494, 0.3232], ["Ge", 0.7537, 0.5004, 0.3232], ["Ge", 0.125, 0.125, 0.2817], ["Ge", 0.375, 0.375, 0.2817], ["Ge", 0.125, 0.625, 0.2817], ["Ge", 0.375, 0.875, 0.2817], ["Ge", 0.625, 0.125, 0.2817], ["Ge", 0.875, 0.375, 0.2817], ["Ge", 0.625, 0.625, 0.2817], ["Ge", 0.875, 0.875, 0.2817], ["Ge", 0.0, 0.0, 0.2414], ["Ge", 0.25, 0.25, 0.2414], ["Ge", 0.0, 0.5, 0.2414], ["Ge", 0.25, 0.75, 0.2414], ["Ge", 0.5, 0.0, 0.2414], ["Ge", 0.75, 0.25, 0.2414], ["Ge", 0.5, 0.5, 0.2414], ["Ge", 0.75, 0.75, 0.2414], ["Ge", 0.125, 0.375, 0.2012], ["Ge", 0.375, 0.125, 0.2012], ["Ge", 0.125, 0.875, 0.2012], ["Ge", 0.375, 0.625, 0.2012], ["Ge", 0.625, 0.375, 0.2012], ["Ge", 0.875, 0.125, 0.2012], ["Ge", 0.625, 0.875, 0.2012], ["Ge", 0.875, 0.625, 0.2012], ["Ge", 0.0, 0.25, 0.161], ["Ge", 0.25, 0.0, 0.161], ["Ge", 0.0, 0.75, 0.161], ["Ge", 0.25, 0.5, 0.161], ["Ge", 0.5, 0.25, 0.161], ["Ge", 0.75, 0.0, 0.161], ["Ge", 0.5, 0.75, 0.161], ["Ge", 0.75, 0.5, 0.161], ["Ge", 0.125, 0.125, 0.1207], ["Ge", 0.375, 0.375, 0.1207], ["Ge", 0.125, 0.625, 0.1207], ["Ge", 0.375, 0.875, 0.1207], ["Ge", 0.625, 0.125, 0.1207], ["Ge", 0.875, 0.375, 0.1207], ["Ge", 0.625, 0.625, 0.1207], ["Ge", 0.875, 0.875, 0.1207], ["Ge", 0.0018, 0.9977, 0.0759], ["Ge", 0.2574, 0.245, 0.0816], ["Ge", 0.0047, 0.4963, 0.0788], ["Ge", 0.2417, 0.7577, 0.0781], ["Ge", 0.5001, 0.0009, 0.0798], ["Ge", 0.7545, 0.2474, 0.0798], ["Ge", 0.494, 0.5021, 0.0815], ["Ge", 0.7562, 0.7447, 0.0838], ["Ge", 0.14, 0.3683, 0.041], ["Ge", 0.3779, 0.1274, 0.0375], ["Ge", 0.1207, 0.8708, 0.0292], ["Ge", 0.3662, 0.6259, 0.042], ["Ge", 0.629, 0.3816, 0.0439], ["Ge", 0.8739, 0.1259, 0.0354], ["Ge", 0.6289, 0.8646, 0.0467], ["Ge", 0.8774, 0.6301, 0.0414], ["Ge", 0.0272, 0.2386, 0.9985], ["Ge", 0.248, 0.0203, 0.9919], ["Ge", 0.9499, 0.7614, 0.9897], ["Ge", 0.2429, 0.5103, 0.9989], ["Ge", 0.5093, 0.2651, 0.0023], ["Ge", 0.7513, 0.9735, 0.003], ["Ge", 0.5196, 0.7271, 0.0071], ["Ge", 0.7294, 0.5261, 0.0039], ["N", 0.7902, 0.457, 0.9616], ["Nb", 0.559, 0.6487, 0.7174], ["O", 0.8463, 0.7792, 0.6838], ["O", 0.0101, 0.069, 0.4425], ["O", 0.0991, 0.9499, 0.556], ["O", 0.2696, 0.0062, 0.5045], ["Nb", 0.3757, 0.1297, 0.8685], ["Nb", 0.4499, 0.2971, 0.784], ["O", 0.4185, 0.2849, 0.8805], ["N", 0.4836, 0.696, 0.8452], ["O", 0.9085, 0.1978, 0.7529], ["N", 0.9513, 0.6289, 0.4599], ["O", 0.513, 0.4823, 0.5145], ["O", 0.5087, 0.7094, 0.5051], ["N", 0.552, 0.4818, 0.9017], ["O", 0.1695, 0.7173, 0.8694], ["Nb", 0.1935, 0.8505, 0.5029], ["O", 0.251, 0.3194, 0.9297], ["Nb", 0.1527, 0.2698, 0.6365], ["Nb", 0.4912, 0.5379, 0.8507], ["N", 0.81, 0.4309, 0.8851], ["Nb", 0.8088, 0.5263, 0.8436], ["O", 0.3949, 0.1732, 0.8143], ["O", 0.298, 0.5125, 0.4932], ["Nb", 0.514, 0.952, 0.9403], ["N", 0.6435, 0.8829, 0.8277], ["N", 0.2472, 0.1378, 0.6407], ["O", 0.6499, 0.5184, 0.8279], ["N", 0.0206, 0.8563, 0.4944], ["O", 0.3203, 0.5125, 0.8719], ["N", 0.873, 0.8677, 0.4227], ["O", 0.7906, 0.6861, 0.8637], ["N", 0.036, 0.152, 0.6003], ["O", 0.075, 0.5036, 0.8997], ["N", 0.0098, 0.3211, 0.9535], ["Nb", 0.3791, 0.6279, 0.5266], ["O", 0.187, 0.8502, 0.6167], ["Nb", 0.4178, 0.4115, 0.4774], ["O", 0.0293, 0.4475, 0.6416], ["O", 0.938, 0.6268, 0.7539], ["N", 0.3777, 0.3718, 0.4211], ["Nb", 0.126, 0.2174, 0.9274], ["O", 0.8503, 0.8807, 0.9778], ["Nb", 0.6243, 0.6094, 0.4793], ["O", 0.4046, 0.2486, 0.4948], ["O", 0.2958, 0.9345, 0.693], ["O", 0.8157, 0.8118, 0.5206], ["O", 0.615, 0.2908, 0.778], ["O", 0.464, 0.8204, 0.9721], ["Nb", 0.1841, 0.8081, 0.6778], ["O", 0.3493, 0.498, 0.9621], ["O", 0.5636, 0.9946, 0.6493], ["N", 0.2582, 0.7398, 0.5402], ["O", 0.1527, 0.5958, 0.4135], ["O", 0.2285, 0.1802, 0.4369], ["Nb", 0.5496, 0.8512, 0.6345], ["O", 0.9884, 0.4177, 0.4471], ["O", 0.6356, 0.0179, 0.9705], ["Nb", 0.3553, 0.4278, 0.702], ["Nb", 0.6719, 0.9236, 0.7757], ["O", 0.9239, 0.6704, 0.9494], ["Nb", 0.1637, 0.5724, 0.8581], ["N", 0.0795, 0.961, 0.6687], ["O", 0.4944, 0.0739, 0.9028], ["N", 0.9221, 0.9078, 0.5998], ["Nb", 0.9876, 0.5067, 0.9451], ["N", 0.2616, 0.3977, 0.6577], ["O", 0.0877, 0.3302, 0.7892], ["Nb", 0.7188, 0.8373, 0.8741], ["Nb", 0.7749, 0.2383, 0.7865], ["O", 0.9153, 0.3716, 0.5797], ["Nb", 0.9896, 0.4787, 0.78], ["Nb", 0.3297, 0.1178, 0.4727], ["Nb", 0.0574, 0.2564, 0.7427], ["O", 0.0246, 0.4151, 0.7279], ["O", 0.3854, 0.9584, 0.8513], ["N", 0.8457, 0.4107, 0.7928], ["Nb", 0.9319, 0.9242, 0.5388], ["N", 0.597, 0.8452, 0.9076], ["N", 0.8817, 0.0688, 0.5186], ["Nb", 0.6954, 0.3899, 0.923], ["O", 0.6206, 0.6264, 0.9863], ["Nb", 0.8857, 0.7753, 0.471], ["Nb", 0.0268, 0.2592, 0.5587], ["Nb", 0.9201, 0.4841, 0.4944], ["Nb", 0.0004, 0.5141, 0.5912], ["Nb", 0.2677, 0.6714, 0.7642], ["O", 0.4226, 0.8289, 0.6001], ["N", 0.3729, 0.3033, 0.7365], ["O", 0.1816, 0.7663, 0.732], ["O", 0.4344, 0.0306, 0.444], ["O", 0.6507, 0.7913, 0.7377], ["N", 0.1544, 0.593, 0.603], ["O", 0.2248, 0.1325, 0.8859], ["N", 0.527, 0.3122, 0.9549], ["O", 0.6254, 0.1304, 0.4163], ["O", 0.7608, 0.5275, 0.4999], ["N", 0.5377, 0.5126, 0.4449], ["O", 0.8176, 0.9715, 0.8857], ["O", 0.8325, 0.8485, 0.7685], ["O", 0.1696, 0.1279, 0.7392], ["Nb", 0.9443, 0.167, 0.4809], ["O", 0.8189, 0.2239, 0.4478], ["O", 0.7405, 0.2214, 0.9178], ["O", 0.182, 0.5753, 0.798], ["N", 0.7981, 0.1889, 0.8348], ["O", 0.5033, 0.5032, 0.6949], ["O", 0.4387, 0.6521, 0.7537], ["N", 0.6989, 0.7964, 0.6138], ["O", 0.9936, 0.1665, 0.8921], ["O", 0.8939, 0.6331, 0.6045], ["O", 0.0111, 0.5378, 0.5348], ["O", 0.714, 0.5905, 0.7251], ["O", 0.7118, 0.0788, 0.7681], ["Nb", 0.2895, 0.7194, 0.6016], ["O", 0.3465, 0.0048, 0.9538], ["O", 0.1451, 0.3492, 0.5807], ["Nb", 0.159, 0.5542, 0.6567], ["O", 0.4292, 0.4417, 0.8068], ["N", 0.2894, 0.6846, 0.6561], ["Nb", 0.837, 0.1378, 0.884], ["N", 0.7045, 0.7132, 0.4469], ["N", 0.1332, 0.1255, 0.974], ["O", 0.3979, 0.598, 0.5772], ["O", 0.0905, 0.1944, 0.5114], ["O", 0.9165, 0.3204, 0.51], ["O", 0.078, 0.2285, 0.6828], ["Nb", 0.1964, 0.0665, 0.6885], ["Nb", 0.4135, 0.396, 0.9238], ["N", 0.2442, 0.7913, 0.4575], ["N", 0.0998, 0.5462, 0.9797], ["O", 0.5022, 0.9189, 0.7738], ["Nb", 0.4535, 0.8479, 0.8215], ["O", 0.9868, 0.5518, 0.8317], ["O", 0.309, 0.7894, 0.7976], ["Nb", 0.847, 0.7781, 0.6287], ["Nb", 0.8215, 0.7245, 0.7335], ["Nb", 0.0693, 0.9847, 0.6104], ["O", 0.5279, 0.7431, 0.6761], ["O", 0.2518, 0.5415, 0.7209], ["O", 0.0621, 0.6866, 0.6732]]}, "structure_after_r2scan": {"lattice_angstrom": [[11.361, 0.0, 0.0], [0.0, 11.361, 0.0], [0.0, 0.0, 35.291]], "sites_fractional": [["Ge", 0.9712, 0.9834, 0.4011], ["Ge", 0.2685, 0.2816, 0.3966], ["Ge", 0.0039, 0.5398, 0.4143], ["Ge", 0.2289, 0.7317, 0.4088], ["Ge", 0.5125, 0.0395, 0.3964], ["Ge", 0.7417, 0.222, 0.4005], ["Ge", 0.4814, 0.4784, 0.3965], ["Ge", 0.7553, 0.7725, 0.3995], ["Ge", 0.1056, 0.3896, 0.3664], ["Ge", 0.3716, 0.1393, 0.3567], ["Ge", 0.1257, 0.8744, 0.3665], ["Ge", 0.3694, 0.6306, 0.3639], ["Ge", 0.634, 0.3742, 0.3625], ["Ge", 0.874, 0.1197, 0.3581], ["Ge", 0.6149, 0.8812, 0.3621], ["Ge", 0.8735, 0.6279, 0.3641], ["Ge", 0.0044, 0.2526, 0.3223], ["Ge", 0.2478, 0.9979, 0.3225], ["Ge", 0.0015, 0.7513, 0.3232], ["Ge", 0.2446, 0.4984, 0.3235], ["Ge", 0.508, 0.2558, 0.3198], ["Ge", 0.7452, 0.9971, 0.3204], ["Ge", 0.4966, 0.7489, 0.3224], ["Ge", 0.7541, 0.5017, 0.3223], ["Ge", 0.125, 0.125, 0.2817], ["Ge", 0.375, 0.375, 0.2817], ["Ge", 0.125, 0.625, 0.2817], ["Ge", 0.375, 0.875, 0.2817], ["Ge", 0.625, 0.125, 0.2817], ["Ge", 0.875, 0.375, 0.2817], ["Ge", 0.625, 0.625, 0.2817], ["Ge", 0.875, 0.875, 0.2817], ["Ge", 0.0, 0.0, 0.2414], ["Ge", 0.25, 0.25, 0.2414], ["Ge", 0.0, 0.5, 0.2414], ["Ge", 0.25, 0.75, 0.2414], ["Ge", 0.5, 0.0, 0.2414], ["Ge", 0.75, 0.25, 0.2414], ["Ge", 0.5, 0.5, 0.2414], ["Ge", 0.75, 0.75, 0.2414], ["Ge", 0.125, 0.375, 0.2012], ["Ge", 0.375, 0.125, 0.2012], ["Ge", 0.125, 0.875, 0.2012], ["Ge", 0.375, 0.625, 0.2012], ["Ge", 0.625, 0.375, 0.2012], ["Ge", 0.875, 0.125, 0.2012], ["Ge", 0.625, 0.875, 0.2012], ["Ge", 0.875, 0.625, 0.2012], ["Ge", 0.0, 0.25, 0.161], ["Ge", 0.25, 0.0, 0.161], ["Ge", 0.0, 0.75, 0.161], ["Ge", 0.25, 0.5, 0.161], ["Ge", 0.5, 0.25, 0.161], ["Ge", 0.75, 0.0, 0.161], ["Ge", 0.5, 0.75, 0.161], ["Ge", 0.75, 0.5, 0.161], ["Ge", 0.125, 0.125, 0.1207], ["Ge", 0.375, 0.375, 0.1207], ["Ge", 0.125, 0.625, 0.1207], ["Ge", 0.375, 0.875, 0.1207], ["Ge", 0.625, 0.125, 0.1207], ["Ge", 0.875, 0.375, 0.1207], ["Ge", 0.625, 0.625, 0.1207], ["Ge", 0.875, 0.875, 0.1207], ["Ge", 1.0, 0.9987, 0.0758], ["Ge", 0.2554, 0.2464, 0.0816], ["Ge", 0.0045, 0.4963, 0.0792], ["Ge", 0.2414, 0.7579, 0.0782], ["Ge", 0.4994, 0.0005, 0.0808], ["Ge", 0.7534, 0.2484, 0.08], ["Ge", 0.4928, 0.5026, 0.0814], ["Ge", 0.7552, 0.745, 0.0837], ["Ge", 0.136, 0.3672, 0.0407], ["Ge", 0.3738, 0.1228, 0.0384], ["Ge", 0.1183, 0.872, 0.029], ["Ge", 0.3643, 0.6259, 0.0414], ["Ge", 0.6285, 0.3827, 0.0435], ["Ge", 0.8711, 0.127, 0.0349], ["Ge", 0.6252, 0.8643, 0.0468], ["Ge", 0.8743, 0.626, 0.0414], ["Ge", 0.0251, 0.2384, 0.9977], ["Ge", 0.2433, 0.0224, 0.9923], ["Ge", 0.9448, 0.7608, 0.9914], ["Ge", 0.2399, 0.5069, 0.9993], ["Ge", 0.5082, 0.2591, 0.0038], ["Ge", 0.7471, 0.9738, 0.0038], ["Ge", 0.5185, 0.7269, 0.0071], ["Ge", 0.7274, 0.5251, 0.0029], ["N", 0.787, 0.4581, 0.9602], ["Nb", 0.5531, 0.6399, 0.7113], ["O", 0.8352, 0.7886, 0.6781], ["O", 0.0066, 0.0723, 0.4418], ["O", 0.099, 0.964, 0.5551], ["O", 0.2691, 0.0116, 0.5031], ["Nb", 0.3701, 0.1261, 0.8667], ["Nb", 0.4388, 0.2992, 0.7819], ["O", 0.4126, 0.2802, 0.88], ["N", 0.4823, 0.6965, 0.8446], ["O", 0.8892, 0.198, 0.7482], ["N", 0.9429, 0.6304, 0.4577], ["O", 0.5109, 0.4881, 0.5135], ["O", 0.4999, 0.7155, 0.5036], ["N", 0.5434, 0.4746, 0.9016], ["O", 0.1521, 0.7196, 0.8619], ["Nb", 0.1916, 0.8562, 0.501], ["O", 0.2449, 0.3219, 0.9267], ["Nb", 0.1311, 0.2611, 0.6321], ["Nb", 0.4786, 0.5374, 0.8506], ["N", 0.8067, 0.4344, 0.8825], ["Nb", 0.7963, 0.5273, 0.84], ["O", 0.3889, 0.1748, 0.8128], ["O", 0.2957, 0.5104, 0.4911], ["Nb", 0.5101, 0.9501, 0.9406], ["N", 0.6371, 0.8866, 0.8244], ["N", 0.2113, 0.1154, 0.6337], ["O", 0.6371, 0.5133, 0.8267], ["N", 0.0187, 0.8573, 0.4942], ["O", 0.3087, 0.5218, 0.8662], ["N", 0.8725, 0.8702, 0.4219], ["O", 0.7806, 0.6872, 0.8601], ["N", 0.0074, 0.1574, 0.5988], ["O", 0.0676, 0.5096, 0.8975], ["N", 0.0071, 0.3235, 0.9529], ["Nb", 0.368, 0.6323, 0.5228], ["O", 0.1722, 0.8418, 0.6155], ["Nb", 0.4218, 0.4121, 0.4766], ["O", 0.015, 0.4462, 0.6403], ["O", 0.9196, 0.6278, 0.7518], ["N", 0.3803, 0.3728, 0.4204], ["Nb", 0.1209, 0.2184, 0.9262], ["O", 0.8472, 0.8803, 0.9796], ["Nb", 0.6186, 0.6174, 0.4783], ["O", 0.4109, 0.2473, 0.4922], ["O", 0.2798, 0.9324, 0.6904], ["O", 0.809, 0.8277, 0.518], ["O", 0.6028, 0.2946, 0.7751], ["O", 0.4632, 0.8163, 0.9709], ["Nb", 0.1744, 0.8023, 0.6742], ["O", 0.3514, 0.4853, 0.9647], ["O", 0.5434, 0.0029, 0.6424], ["N", 0.2499, 0.7454, 0.5388], ["O", 0.1506, 0.5966, 0.4141], ["O", 0.2341, 0.1791, 0.4363], ["Nb", 0.5377, 0.8557, 0.6317], ["O", 0.9826, 0.4174, 0.447], ["O", 0.6316, 0.0176, 0.9705], ["Nb", 0.3466, 0.4207, 0.697], ["Nb", 0.6603, 0.9181, 0.7726], ["O", 0.9226, 0.672, 0.9507], ["Nb", 0.1491, 0.5731, 0.8533], ["N", 0.0615, 0.9537, 0.6676], ["O", 0.4842, 0.066, 0.901], ["N", 0.919, 0.9131, 0.5961], ["Nb", 0.9871, 0.5086, 0.9443], ["N", 0.2478, 0.3856, 0.6535], ["O", 0.0676, 0.3235, 0.787], ["Nb", 0.712, 0.8387, 0.8712], ["Nb", 0.76, 0.2344, 0.783], ["O", 0.8943, 0.3781, 0.578], ["Nb", 0.9756, 0.4766, 0.7764], ["Nb", 0.3384, 0.1149, 0.4702], ["Nb", 0.0416, 0.252, 0.7402], ["O", 0.0136, 0.4135, 0.7253], ["O", 0.3795, 0.9559, 0.8461], ["N", 0.8317, 0.4115, 0.7896], ["Nb", 0.9261, 0.9329, 0.5376], ["N", 0.5962, 0.8482, 0.9067], ["N", 0.8849, 0.083, 0.5189], ["Nb", 0.696, 0.3928, 0.9201], ["O", 0.6192, 0.6266, 0.9862], ["Nb", 0.8833, 0.7802, 0.4697], ["Nb", 0.9974, 0.2625, 0.5561], ["Nb", 0.9108, 0.4886, 0.493], ["Nb", 0.9882, 0.5151, 0.5896], ["Nb", 0.2624, 0.6598, 0.76], ["O", 0.4103, 0.8199, 0.5998], ["N", 0.3594, 0.3044, 0.7344], ["O", 0.1794, 0.7591, 0.7291], ["O", 0.4382, 0.0209, 0.4419], ["O", 0.646, 0.7438, 0.7482], ["N", 0.1437, 0.5878, 0.6014], ["O", 0.2211, 0.1283, 0.8859], ["N", 0.5205, 0.2942, 0.9552], ["O", 0.6224, 0.132, 0.4151], ["O", 0.7552, 0.5424, 0.5009], ["N", 0.5387, 0.5146, 0.4438], ["O", 0.8103, 0.9736, 0.8823], ["O", 0.8171, 0.8634, 0.755], ["O", 0.1466, 0.1204, 0.7377], ["Nb", 0.9397, 0.1775, 0.4778], ["O", 0.8134, 0.2306, 0.445], ["O", 0.7347, 0.2231, 0.9149], ["O", 0.1699, 0.5654, 0.7928], ["N", 0.7908, 0.1905, 0.8319], ["O", 0.4929, 0.4976, 0.6879], ["O", 0.4258, 0.6296, 0.7476], ["N", 0.6868, 0.8072, 0.6096], ["O", 0.9861, 0.1701, 0.8911], ["O", 0.8864, 0.6392, 0.6015], ["O", 0.0048, 0.5354, 0.5334], ["O", 0.7117, 0.5932, 0.7053], ["O", 0.6913, 0.0783, 0.7673], ["Nb", 0.2755, 0.7103, 0.5992], ["O", 0.3432, 0.0032, 0.955], ["O", 0.1209, 0.348, 0.5793], ["Nb", 0.1473, 0.5443, 0.6561], ["O", 0.4191, 0.4413, 0.8056], ["N", 0.2795, 0.6791, 0.6543], ["Nb", 0.8311, 0.1396, 0.8811], ["N", 0.7008, 0.7177, 0.4457], ["N", 0.1304, 0.1272, 0.9731], ["O", 0.3833, 0.5944, 0.573], ["O", 0.0774, 0.2204, 0.5085], ["O", 0.8911, 0.3263, 0.5086], ["O", 0.0666, 0.2255, 0.6805], ["Nb", 0.1731, 0.0591, 0.6863], ["Nb", 0.4133, 0.3838, 0.9257], ["N", 0.2448, 0.7932, 0.4566], ["N", 0.1011, 0.5457, 0.9782], ["O", 0.494, 0.9029, 0.7677], ["Nb", 0.4452, 0.8416, 0.8177], ["O", 0.9746, 0.5495, 0.8281], ["O", 0.3054, 0.7735, 0.7951], ["Nb", 0.8369, 0.7874, 0.6238], ["Nb", 0.8109, 0.7209, 0.7269], ["Nb", 0.0715, 0.9956, 0.6076], ["O", 0.5241, 0.7592, 0.6778], ["O", 0.2356, 0.5324, 0.7133], ["O", 0.0549, 0.6776, 0.6737]]}, "definitions": "The barrier for holes is the channel's valence edge less the insulator's, and that for electrons is the insulator's conduction edge less the channel's. By our own rule, the glass's valence edge passes over one filled level for every 20 anions, which in oxides usually puts it 0.2 to 0.7 eV under the highest, and with nitrogen can put it further. Its conduction edge passes over up to as many empty levels that are spread over fewer than ten atoms.", "run_times": ["r²SCAN and HSE06 on the channel's crystal in our DFT code (8 atoms): 44 s on 16 vCPUs (Intel Xeon).", "melt, quench and vibrations of the glass with PET-MAD, 6 runs (102 atoms): 967 to 1,585 s each on 4 vCPUs (AMD EPYC, Intel Xeon).", "r²SCAN relaxation of the glass in our DFT code, 6 runs (102 atoms): 136 to 446 s each on 16 vCPUs (AMD EPYC).", "levels of the glass in our DFT code, once with HSE06 and twice with dielectric-dependent PBE0, 6 runs (102 atoms): 248 to 392 s each on 16 vCPUs (AMD EPYC).", "melt and quench of the insulator on the channel with PET-MAD, 10 runs (229 atoms): 573 to 1,327 s each on 16 vCPUs (AMD EPYC, Intel Xeon).", "r²SCAN relaxation of the stack in our DFT code, 10 runs (229 atoms): 248 to 500 s each on 16 vCPUs (AMD EPYC)."]}